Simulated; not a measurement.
{"title": "Al(CH₃)₂* → AlCH₃* + CH₃*, at two bonded surface atoms (In–H and N–Al(CH₃)₂) on InN(10-10)", "sort": "decomposition of an adsorbed fragment", "process": "epitaxy on InN from the vapour, or its doping, pretreatment or contamination", "equation": "Al(CH₃)₂* → AlCH₃* + CH₃*", "surface": "InN(10-10): the unreconstructed m-plane. It is clean but for the reacting site. The site is two bonded surface atoms (In and N), of which the first bears H and the second Al(CH₃)₂. In the equation, * marks a group on the surface.", "series": [{"series": "decomposition of an adsorbed fragment, as the crystal changes (reaction: Al(CH₃)₂* → AlCH₃* + CH₃*; face: (10-10); cover of the other sites: none; site: two bonded surface atoms; group's atom: the anion; other atom's group: H)", "what_changes": "the crystal", "here": "InN, at two bonded surface atoms (In–H and N–Al(CH₃)₂)"}, {"series": "decomposition of an adsorbed fragment, as the reaction changes (crystal: InN; face: (10-10); cover of the other sites: none; site: two bonded surface atoms; group's atom: the anion; other atom's group: H)", "what_changes": "the reaction", "here": "Al(CH₃)₂* → AlCH₃* + CH₃*, at two bonded surface atoms (In–H and N–Al(CH₃)₂)"}], "method": {"slab": "The slab has 6 atomic layers, and was built at the bulk's r²SCAN+rVV10 lattice constants. Its lowest two layers are held, as is the underside's ending of H. The top's reconstruction and cover were chosen, and weren't tested against others. For this record DFT relaxed all but the 48 held atoms of the slab's 122 (AlIn₄₈C₂H₂₃N₄₈), in a periodic cell of 14.15 by 11.41 Å at 90° (1.61 nm²) that is 25 Å high.", "dft": "Plane-wave PAW DFT in our DFT code, with a cutoff of 510 eV (around which the plane waves fade out), a 2×2 mesh of k-points shifted from Γ by 0.5 and 0.5 of a step, Gaussian smearing of 0.02 eV and a dipole correction. Structures were converged on r²SCAN+rVV10's own forces, to 0.03 eV/Å unless a doubt says otherwise, by our optimiser, in which a learned potential only chooses the next point. Each energy is then a single point with a search for lower electronic states, magnetic ones included. The values in HSE06-D3(BJ), rev-vdW-DF2 and RPBE are such single points on r²SCAN+rVV10's structures, and not those methods' own minima or saddles. RPBE has no dispersion term, so can put a state that dispersion binds, as it does a large adsorbed molecule, far too high.", "search": "Paths were searched with the potential PET-MAD (PET-MAD-S 1.6, learned from r²SCAN without spin), with D3(BJ) added. From 12 choices of reacting atoms it relaxed 103 poses with the bonds half made, tried to climb from 16 of them to saddles, and drove the bonds from 10 other starts, and found 6 paths, repeats included. The choices were of these sorts: the group's CH₃ moves to a surface In atom that is three or more bonds from its site, and its Al atom bonds to a surface N atom that is two bonds from its site; the group's CH₃ moves to a surface In atom that is three or more bonds from its site, and its Al atom bonds to a surface In atom that is three or more bonds from its site; the group's CH₃ moves to a surface N atom that is two bonds from its site, and its Al atom bonds to a surface In atom that is three or more bonds from its site; the group's CH₃ moves to a surface N atom that is two bonds from its site, and its Al atom bonds to a surface N atom that is two bonds from its site. 3 of the lowest paths were then tried in DFT. The record gives one that runs downhill from the gas if there is one, and otherwise the lowest, preferring those without side reactions. Each saddle has a negative curvature in DFT, and was followed down on both sides. A lower path, or another reaction altogether, may exist.", "zero_point_terms": "They are harmonic, from the vibrations of 16 atoms at and around the reacting bonds, with all the others held. Each is for r²SCAN+rVV10's own states, and needn't suit a method whose value is between others.", "warnings": "The optimiser's points go through the program's interface for dynamics, which can warn of a trajectory's energy whenever the search jumps to an unrelated structure. A real change of electronic state at a given structure shows against its single point, and is then listed as a doubt."}, "known_errors": ["This sort of step missed our check against measurements. Against a barrier that we estimated from the measured lifetime of SiH₃ on Si(001) and an assumed prefactor, with zero-point terms added and the lowest of our mechanisms, r²SCAN+rVV10 was 0.34 eV too low (36% of its size). On the same structures the error was 0.34 eV (37%) in HSE06-D3(BJ), 0.53 eV (56%) in rev-vdW-DF2, 0.40 eV (43%) in RPBE.", "In 94 random steps of this kind, a second search with two to four times the tries found a path more than 0.1 eV lower, or one with no barrier, in 6, where barriers averaged 1.0 eV. Six slower ones hadn't ended, and neither search can find a mechanism that wasn't among its routes.", "On our structures, mostly of non-metals, VASP's single points repeated 133 of r²SCAN+rVV10's barriers to 0.008 eV on average (1% of their mean size), and 159 reaction energies to 0.012 eV (1%). A finer k-mesh moved such values by under 0.01 eV on average (under 1%), and by 0.17 eV at most.", "Energies are electronic ones, extrapolated to no smearing, with no zero-point, thermal or entropy terms and no spin–orbit coupling. They hold for this slab and coverage, and the slab's size wasn't varied for this case."], "doubts": ["Some of these results are doubtful; see the notes after them."], "reacting_bonds": {"site_and_mechanism": "the group's CH₃ moves to a surface In atom that is three or more bonds from its site, and its Al atom bonds to a surface N atom that is two bonds from its site", "bonds_to_form": ["C115–In1", "Al114–N5"], "bonds_to_break": ["Al114–C115"]}, "outcome": "Two saddles were found on the path.", "values": [{"quantity": "barrier", "definition": "The energy of saddle 1 less that of the surface before the step. It's the path's largest rise from a minimum to a later saddle. The path itself starts 0.30 eV above the latter, and no barrier between those two was calculated.", "eV": null}, {"quantity": "reverse barrier", "definition": "The energy of saddle 1 less that of the path's end. It's the largest such rise on the way back from the path's end.", "eV": null}, {"quantity": "reaction energy", "definition": "The energy of the path's end less that of the surface before the step. It's negative where the step releases energy. The product is the minimum in which this path ends, and may not be the lowest.", "eV": {"r²SCAN+rVV10": -0.08, "HSE06-D3(BJ)": -0.11, "rev-vdW-DF2": -0.16, "RPBE": -0.29}, "agreement": "The slab's 3 methods with dispersion agree on the sign, and span 0.08 eV. RPBE, without dispersion, has the same sign as r²SCAN+rVV10.", "zero_point_term_to_add_eV": {"r²SCAN+rVV10": 0.03}}, {"quantity": "reaction energy to the lowest product found", "definition": "The same equation's energy, to the lowest product of a separate search over sites and conformers, which a learned potential proposed and DFT relaxed. No path to that product was calculated. This case's series take this value. Its route or site, before it relaxed: the group's CH₃ moves to a surface N atom that is two bonds from its site, and its Al atom bonds to a surface N atom that is two bonds from its site. In it N5 is bonded to C115, In26, In1 and In25; N7 is bonded to Al114, In3, In27 and In28; Al114 is bonded to H113, N6, C119 and N7; C115 is bonded to H116, H118, H117 and N5.", "eV": {"r²SCAN+rVV10": -0.3, "HSE06-D3(BJ)": -0.24, "rev-vdW-DF2": -0.64, "RPBE": -0.59}, "agreement": "The slab's 3 methods with dispersion agree on the sign, and span 0.40 eV, or 133% of r²SCAN+rVV10's value. RPBE, without dispersion, has the same sign as r²SCAN+rVV10."}], "notes": ["Where two minima follow each other on the path, the saddle between them wasn't located. They can differ in conformation or in bonding.", "No rate is given, since the barrier or the vibrations that were calculated don't support one."], "states": {"about": "All of these are r²SCAN+rVV10's, unless a key names another method. An atom's number is its place in the cell, and a bonded neighbour is any atom within about 1.3 times the sum of the covalent radii, which at a saddle can be a mere contact. Energies count from the surface before the step, with any arriving gas far away. An imaginary wavenumber is from DFT's curvature along a direction that the optimiser's model gave, so its size is a lower limit. A slab's gap and edges are those of the whole thin slab at its k-points, surface states and underside included, so they aren't the material's own. Those points omit Γ, so they can overstate even the slab's gap, and serve only to compare states. The dipole is the whole cell's, and is positive where its positive end is on top.", "in_order": [{"state": "the surface before the step", "is": "a minimum", "energy_eV": 0.0, "lengths_Å": {"C115–In1": 3.18, "Al114–N5": 2.0, "Al114–C115": 1.99}, "bonded_neighbours_Å": {"In1": "N22 2.09, N5 2.10, N21 2.12", "N5": "Al114 2.00, In1 2.10, In26 2.19, In25 2.19", "Al114": "C115 1.99, C119 1.99, N6 1.99, N5 2.00", "C115": "H117 1.09, H118 1.10, H116 1.10, Al114 1.99"}, "bader_charges_e": {"In1": 1.48, "N5": -1.71, "Al114": 2.43, "C115": -0.72}, "gap_eV": {"r²SCAN+rVV10": 1.17, "HSE06-D3(BJ)": 1.81}, "band_edges_from_the_vacuum_eV": {"r²SCAN+rVV10": {"highest_filled": -5.49, "lowest_empty": -4.32}, "HSE06-D3(BJ)": {"highest_filled": -5.88, "lowest_empty": -4.08}}, "dipole_e_Å": 0.38}, {"state": "the path's start", "is": "a minimum", "energy_eV": 0.3, "lengths_Å": {"C115–In1": 4.36, "Al114–N5": 3.72, "Al114–C115": 1.94}}, {"state": "saddle 1", "is": "a saddle", "energy_eV": 0.35, "lengths_Å": {"C115–In1": 3.82, "Al114–N5": 2.99, "Al114–C115": 1.95}, "angles_deg": {"Al114–C115–In1": 80, "C115–Al114–N5": 87}, "imaginary_wavenumber_per_cm": 48, "bonded_neighbours_Å": {"In1": "N5 2.07, N22 2.11, N21 2.13", "N5": "In1 2.07, In26 2.13, In25 2.15", "Al114": "N6 1.84, C115 1.95, C119 1.98", "C115": "H116 1.09, H118 1.09, H117 1.09, Al114 1.95"}, "bader_charges_e": {"In1": 1.43, "N5": -1.48, "Al114": 2.38, "C115": -0.74}, "gap_eV": {"r²SCAN+rVV10": 1.17, "HSE06-D3(BJ)": 1.81}, "dipole_e_Å": 0.56}, {"state": "intermediate 1", "is": "a minimum", "energy_eV": 0.0, "lengths_Å": {"C115–In1": 3.17, "Al114–N5": 2.0, "Al114–C115": 1.99}}, {"state": "intermediate 2", "is": "a minimum", "energy_eV": 0.02, "lengths_Å": {"C115–In1": 3.03, "Al114–N5": 2.0, "Al114–C115": 2.0}}, {"state": "saddle 2", "is": "a saddle", "energy_eV": 0.14, "lengths_Å": {"C115–In1": 2.3, "Al114–N5": 1.9, "Al114–C115": 2.38}, "angles_deg": {"Al114–C115–In1": 76, "C115–Al114–N5": 94}, "imaginary_wavenumber_per_cm": 107, "bonded_neighbours_Å": {"In1": "N22 2.14, N21 2.15, N5 2.19, C115 2.30", "N5": "Al114 1.90, In26 2.15, In25 2.16, In1 2.19", "Al114": "N5 1.90, N6 1.94, C119 1.95, C115 2.38", "C115": "H118 1.09, H116 1.10, H117 1.10, In1 2.30, Al114 2.38"}, "bader_charges_e": {"In1": 1.5, "N5": -1.82, "Al114": 2.42, "C115": -0.63}, "gap_eV": {"r²SCAN+rVV10": 1.22, "HSE06-D3(BJ)": 1.85}, "dipole_e_Å": 0.52}, {"state": "the path's end", "is": "a minimum", "energy_eV": -0.08, "lengths_Å": {"C115–In1": 2.17, "Al114–N5": 1.87, "Al114–C115": 3.65}, "bonded_neighbours_Å": {"In1": "C115 2.17, N22 2.18, N21 2.19, N5 2.27", "N5": "Al114 1.87, In26 2.18, In25 2.22, In1 2.27", "Al114": "N5 1.87, N6 1.88, C119 1.94", "C115": "H116 1.09, H117 1.09, H118 1.09, In1 2.17"}, "bader_charges_e": {"In1": 1.43, "N5": -1.85, "Al114": 2.38, "C115": -0.38}, "gap_eV": {"r²SCAN+rVV10": 1.22, "HSE06-D3(BJ)": 1.85}, "dipole_e_Å": 0.46}]}, "structures": {"about": "Positions in Å of the reacting groups and the atoms that hold them, with the vacuum along +z. The slab is periodic in its plane, so two bonded atoms may be printed a cell apart. The minima and saddles are r²SCAN+rVV10's.", "the path's start": "In1 1.79 2.99 14.55; N5 1.79 5.02 14.83; N6 5.29 4.99 14.88; N21 0.01 2.12 13.79; N22 3.58 2.16 13.80; In25 0.00 5.66 13.90; In26 3.51 5.63 13.78; Al114 5.03 5.62 16.56; C115 3.96 4.72 17.91; H116 3.34 3.92 17.51; H117 4.59 4.29 18.69; H118 3.29 5.44 18.40; C119 5.80 7.36 17.12", "saddle 1": "In1 1.82 3.03 14.57; N5 1.87 5.07 14.87; N6 5.19 4.95 14.89; N21 0.04 2.14 13.81; N22 3.58 2.16 13.80; In25 0.03 5.67 13.93; In26 3.52 5.66 13.67; Al114 4.37 5.41 16.47; C115 3.60 4.16 17.75; H116 3.25 3.21 17.34; H117 4.31 3.90 18.54; H118 2.74 4.65 18.23; C119 4.62 7.28 17.09", "saddle 2": "In1 1.89 2.91 14.79; N5 1.97 5.10 14.77; N6 4.95 4.94 14.94; N21 0.09 2.18 13.87; N22 3.59 2.14 13.75; In25 0.06 5.67 13.94; In26 3.56 5.72 13.46; Al114 3.36 5.03 16.06; C115 2.61 2.97 16.98; H116 2.70 1.88 17.08; H117 3.55 3.30 17.45; H118 1.80 3.31 17.63; C119 3.39 6.19 17.63", "the path's end": "In1 1.81 2.80 14.96; N5 2.05 5.05 14.90; N6 5.02 5.04 14.89; N21 0.06 2.18 13.81; N22 3.54 2.18 13.78; In25 0.11 5.62 13.99; In26 3.54 5.69 13.44; Al114 3.54 5.21 16.03; C115 1.73 2.20 17.04; H116 1.74 1.11 17.07; H117 2.58 2.58 17.61; H118 0.81 2.57 17.49; C119 3.56 5.62 17.92"}, "notes_on_the_results": {"doubts": ["As relaxed, the surface differs from the surface as it was built and described: it has gained 1 N–Al bond.", "The search met a form of the surface 0.32 eV below the one that it began from, and energies count from the lower. A state that doesn't share that form may be too high by about as much.", "The program warned of the lowest product in HSE06-D3(BJ) (gap may close)."]}, "run_times": ["relaxations with the learned potential PET-MAD and D3(BJ) (122 atoms): 37 s on 8 vCPUs (Intel Xeon).", "search for the step's paths with the learned potential PET-MAD and D3(BJ) (122 atoms): 2,174 s on 16 vCPUs (Intel Xeon).", "r²SCAN+rVV10 relaxation in our DFT code, with the learned potential PET-MAD choosing the steps, 3 runs (122 atoms): 100 to 359 s each on 16 vCPUs (AMD EPYC, Intel Xeon).", "r²SCAN+rVV10 single point in our DFT code, with a search for lower electronic states, 9 runs (122 atoms): 196 to 555 s each on 16 vCPUs (AMD EPYC, AMD EPYC 9755, Intel Xeon).", "r²SCAN+rVV10 search for saddles and their ends in our DFT code, with the learned potential PET-MAD choosing the steps (122 atoms): 3,775 s on 16 vCPUs (Intel Xeon).", "rev-vdW-DF2 single point in our DFT code, with a search for lower electronic states, 2 runs (122 atoms): 173 to 301 s each on 16 vCPUs (AMD EPYC, AMD EPYC 9755).", "RPBE single point in our DFT code, with a search for lower electronic states, 2 runs (122 atoms): 114 to 139 s each on 16 vCPUs (AMD EPYC).", "HSE06-D3(BJ) single point in our DFT code, with a search for lower electronic states, 2 runs (122 atoms): 32 to 44 s each on one H100.", "rev-vdW-DF2 single points on 3 structures in our DFT code, with a search for lower electronic states (122 atoms): 771 s on 16 vCPUs (Intel Xeon).", "RPBE single points on 3 structures in our DFT code, with a search for lower electronic states (122 atoms): 297 s on 16 vCPUs (AMD EPYC).", "HSE06-D3(BJ) single points on 3 structures in our DFT code, with a search for lower electronic states (122 atoms): 86 s on one H100.", "r²SCAN+rVV10 force constants by finite differences in our DFT code, 4 runs (122 atoms): 1,670 to 5,312 s each on 16 vCPUs (AMD EPYC, Intel Xeon).", "search for the lowest product with the learned potential PET-MAD and D3(BJ) (122 atoms): 422 s on 16 vCPUs (AMD EPYC)."]}